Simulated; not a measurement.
{"formula": "Hf2ON2", "space_group": "P1", "property": "band gap", "method": {"name": "HSE06, without phonons or spin–orbit coupling, but for the values that name the coupling", "program": "dft", "known_error": "In our tests on 150 semiconductors to which it gave 1 to 4 eV, HSE06 missed the measured gap by 0.3 eV on average, and was up to about 1 eV too narrow in ionic ones."}, "notes": ["HSE06's band edges were sought on its k-mesh, at points where the ground state's bands lie at or near their edges, and where its own levels pointed to a narrower gap. So a place that symmetry doesn't fix is usually taken from those bands, and is only rough.", "The change that spin–orbit coupling makes to the gap is from HSE06 made self-consistent with it.", "Coordinates of k are in the reciprocal axes of the conventional cell."], "structure": {"cell": {"a": 8.685, "b": 8.699, "c": 8.708, "alpha": 109.26, "beta": 109.55, "gamma": 109.38}, "sites": [["Hf", "1a", 0, 0, 0], ["Hf", "1a", 0.0005, 0.4914, 0.5006], ["Hf", "1a", 0.033, 0.7425, 0.2722], ["Hf", "1a", 0.2121, 0.4555, 0.2378], ["Hf", "1a", 0.2409, 0.28, 0.5173], ["Hf", "1a", 0.2476, 0.7727, 0.0282], ["Hf", "1a", 0.2792, 0.0222, 0.7332], ["Hf", "1a", 0.4701, 0.24, 0.215], ["Hf", "1a", 0.4953, 0.4992, 0.9863], ["Hf", "1a", 0.5015, 0.9807, 0.4815], ["Hf", "1a", 0.5288, 0.7482, 0.7749], ["Hf", "1a", 0.7139, 0.9552, 0.2392], ["Hf", "1a", 0.7484, 0.1984, 0.9531], ["Hf", "1a", 0.7577, 0.71, 0.4509], ["Hf", "1a", 0.7918, 0.5296, 0.7413], ["Hf", "1a", 0.9724, 0.239, 0.7038], ["O", "1a", 0.2279, 0.9829, 0.9405], ["O", "1a", 0.2582, 0.0243, 0.4735], ["O", "1a", 0.458, 0.4986, 0.2178], ["O", "1a", 0.5393, 0.4817, 0.7556], ["O", "1a", 0.5496, 0.2674, 0.0106], ["O", "1a", 0.7172, 0.267, 0.7254], ["O", "1a", 0.757, 0.7613, 0.7171], ["O", "1a", 0.948, 0.4577, 0.2131], ["N", "1a", 0.0064, 0.2331, 0.9562], ["N", "1a", 0.0364, 0.7678, 0.5366], ["N", "1a", 0.041, 0.5215, 0.761], ["N", "1a", 0.2316, 0.2512, 0.7604], ["N", "1a", 0.2412, 0.2148, 0.2609], ["N", "1a", 0.2726, 0.5365, 0.5215], ["N", "1a", 0.2728, 0.7173, 0.2535], ["N", "1a", 0.4487, 0.7128, 0.9706], ["N", "1a", 0.4888, 0.9537, 0.7193], ["N", "1a", 0.5077, 0.0345, 0.2602], ["N", "1a", 0.7235, 0.4512, 0.4568], ["N", "1a", 0.738, 0.9563, 0.5068], ["N", "1a", 0.7666, 0.7216, 0.213], ["N", "1a", 0.7727, 0.004, 0.0336], ["N", "1a", 0.9649, 0.2179, 0.4389], ["N", "1a", 0.9876, 0.7561, 0.0223]], "relaxed_in": "r²SCAN", "starting_structure": "a calculated one from the Materials Project"}, "values": {"band_gap_eV": 3.16, "gap_type": "indirect", "valence_top_at": "near k = (−0.41, 0.4, 0.31)", "conduction_bottom_at": "Γ", "least_direct_gap_eV": 3.26, "least_direct_gap_at": "Γ", "band_gap_with_spin_orbit_eV": 3.14, "least_direct_gap_with_spin_orbit_eV": 3.26}, "ground_state": {"method": "r²SCAN", "program": "dft", "energy_above_hull_meV_per_atom": 2, "band_gap_eV": 2.42, "band_gap_with_spin_orbit_eV": 2.41, "magnetic_order": "none"}, "run_times": {"this_property": ["HSE06 single point with band energies (40 atoms, 3×3×3 k-mesh, bands at 8 k-points): 2.1 min on 32 vCPUs (AMD EPYC).", "HSE06 single point with band energies (40 atoms, 8 k-points, bands at 1 k-point): 57 s on 16 vCPUs (AMD EPYC).", "HSE06+SOC single point with band energies (40 atoms, 8 k-points, bands at 1 k-point): 6.4 min on 32 vCPUs (AMD EPYC).", "Together these used 4.8 vCPU-hours."]}}